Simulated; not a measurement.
{"formula": "NiP3O9", "space_group": "P-1", "property": "Bader charges", "method": {"name": "r²SCAN+U (U = 2.4 eV on Ni), with Bader's analysis of the density", "program": "our DFT code", "known_error": "In our tests on over 100 crystals, our DFT code's and VASP's mean charges of an element differed by 0.01 e in the median, and by about 0.3 e at most, in perchlorates, where our DFT code's match a calculation with all the electrons."}, "notes": ["Sites are numbered by element in the order of the structure's list, and are given only where an element's atoms differ by 0.05 e or more.", "A Bader charge is not an oxidation state: in a salt it's usually smaller, and in an alloy it also counts how the atoms share the space.", "Our own script averages the atoms' charges, and gives any maximum of the density on a bond between two like atoms of a non-metal or metalloid to those atoms.", "The remaining notes are on the crystal's structure and ground state.", "In our tests on oxides, the gap in r²SCAN with a U missed measured ones by 0.5 eV on average, and was about as often too wide as too narrow.", "r²SCAN+U can choose the wrong magnetic order, or give one to a crystal that really has none."], "values": {"mean_charges_e": {"Ni": 1.53, "P": 3.88, "O": -1.46}, "charges_of_unlike_sites_e": {"O1": -1.5, "O2": -1.47, "O3": -1.5, "O4": -1.32, "O5": -1.59, "O6": -1.59, "O7": -1.6, "O8": -1.09, "O9": -1.51}, "mean_basin_volumes_Å3": {"Ni": 8.7, "P": 2.9, "O": 15.5}}, "structure": {"cell": {"a": 6.522, "b": 6.855, "c": 7.343, "alpha": 103.1, "beta": 93.01, "gamma": 94.6}, "sites": [["Ni", "2i", 0.1472, 0.093, 0.3631], ["P", "2i", 0.142, 0.2191, 0.9616], ["P", "2i", 0.3164, 0.475, 0.7299], ["P", "2i", 0.3378, 0.9064, 0.7079], ["O", "2i", 0.0538, 0.8468, 0.1566], ["O", "2i", 0.1411, 0.2633, 0.1687], ["O", "2i", 0.1631, 0.9185, 0.5692], ["O", "2i", 0.1915, 0.3533, 0.5595], ["O", "2i", 0.2467, 0.4243, 0.917], ["O", "2i", 0.2864, 0.7036, 0.7782], ["O", "2i", 0.3155, 0.0678, 0.8982], ["O", "2i", 0.4626, 0.5665, 0.3063], ["O", "2i", 0.4486, 0.0779, 0.3431]], "relaxed_in": "r²SCAN+U (U = 2.4 eV on Ni)", "starting_structure": "a calculated one from the Alexandria database"}, "ground_state": {"method": "r²SCAN+U", "program": "our DFT code", "energy_above_hull_meV_per_atom": 99, "magnetic_order": "antiferromagnetic"}, "notes_on_the_results": {"notes": ["The remaining notes are on the crystal's structure and ground state.", "Another structure of this formula, one from the Materials Project in space group P1, lies 37 meV per atom below the crystal."]}, "run_times": {"this_property": ["Our DFT code, r²SCAN+U single point with Bader charges (52 atoms, 80 k-points, spin-polarised): 2.4 min on 16 vCPUs (AMD EPYC)."]}}